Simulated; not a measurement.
{"series": "A free film of polar orthorhombic (Pca2₁) ZrO2 with (010) faces, at its crystal's own lattice, with 2 × (H2O taken up) on each face of the cell", "what_changes": "the thickness", "about": "These values are gathered from the members' own records, and the series may have further members that aren't given here. A pair of members is compared in the methods that have both. The methods disagree on it if two put it in opposite orders, each by more than any stated margin, and it's otherwise too close to tell if one is within that margin. Signs are counted likewise. A percentage is null where the mean size is within the margin. Agreement between methods doesn't show that they're right.", "quantities": [{"quantity": "the mean surface energy of its two faces, against free H2O at 0 K, in J/m²", "methods_and_checks": ["Single points, in VASP unless another code is named, on r²SCAN+rVV10 structures that the learned potential PET-MAD searched, at 0 K with static nuclei. One-shot HSE06 is HSE06's energy and levels on r²SCAN+rVV10's orbitals, without self-consistency. r²SCAN+rVV10's adsorption energies of water, with no vibrations, against 10 heats measured on oxides' powders: 39% off on average (our mark is 25%), and 10 are too large in size; the changes between them are 59% off (mark 50%), and 26 of 33 go the right way. This missed our marks. r²SCAN+rVV10's adsorption energies of water and ammonia, with no vibrations, against 6 from thermal desorption off single faces of TiO2 and MgO: 24% off on average (our mark is 25%), and 5 are too large in size; the changes between them are 40% off (mark 50%), and 6 of 6 go the right way. This met our marks. r²SCAN+rVV10's surface energies with water, against 7 measured on powders: 62% off on average (our mark is 25%), and 0 are too large in size; the changes between them are 92% off (mark 50%), and 13 of 17 go the right way. This missed our marks. A search with twice the effort, from another seed, found a lower form, by over 0.02 J/m², in 3 of 34 films with an ending or moved ions that keep their phase. The largest gain was 0.09 J/m², or 8% of their mean surface energy. The records give the forms so found, but a film with no such start may have missed as much."], "members": [{"member": "2 layers", "note": "A film that we count as having left this phase is 0.11 J/m² lower in r²SCAN+rVV10. Any faces with which it leaves its phase are passed over, so its faces needn't be those that it has at other thicknesses. The bare film that its change counts from is only metastable, 0.40 J/m² over one that has left the phase, in r²SCAN+rVV10. It's so thin that its middle lacks one of the crystal's sorts of anion, so our marks don't show whether it keeps the crystal's polarisation, and no shift is given.", "r²SCAN+rVV10": -0.094, "r²SCAN": -0.126, "PBEsol": -0.139, "LDA": -0.415, "one-shot HSE06": -0.02, "HSE06": -0.024}, {"member": "4 layers", "note": "A film that we count as having left this phase is 0.01 J/m² lower in r²SCAN+rVV10. It lies on another cut of the crystal than the one that breaks the fewest bonds, on which it ended higher or left its phase. Like films may lie on either cut, and a difference between them can be mainly due to that. The bare film that its change counts from lies on another cut of the crystal, so that change includes rearranging the film from one cut to the other. The bare film that its change counts from is only metastable, 0.32 J/m² over one that has left the phase, in r²SCAN+rVV10.", "r²SCAN+rVV10": -0.132, "r²SCAN": -0.171, "PBEsol": -0.189, "LDA": -0.504, "one-shot HSE06": -0.041, "HSE06": -0.046}, {"member": "6 layers", "note": "The bare film that its change counts from is only metastable, 0.37 J/m² over one that has left the phase, in r²SCAN+rVV10.", "r²SCAN+rVV10": -0.125, "r²SCAN": -0.162, "PBEsol": -0.174, "LDA": -0.453, "one-shot HSE06": -0.052, "HSE06": -0.056}, {"member": "8 layers", "note": "The bare film that its change counts from is only metastable, 0.12 J/m² over one that has left the phase, in r²SCAN+rVV10.", "r²SCAN+rVV10": -0.125, "r²SCAN": -0.164, "PBEsol": -0.173, "LDA": -0.45, "one-shot HSE06": -0.051, "HSE06": -0.056}], "agreement": {"margin": 0.02, "all methods": {"on_each_member's_sign": {"agree": 3, "disagree": 0, "too_close_to_tell": 1}, "on_each_pair's_order": {"agree": 3, "disagree": 0, "too_close_to_tell": 3}}, "r²SCAN against r²SCAN+rVV10": {"on_each_member's_sign": {"agree": 4, "disagree": 0}, "on_each_pair's_order": {"agree": 3, "disagree": 0, "too_close_to_tell": 3}, "mean_difference": -0.0368, "mean_absolute_difference_as_percent_of_the_mean_size": 30.9, "mean_absolute_difference_in_changes_between_members_as_percent_of_their_mean_size": null}, "PBEsol against r²SCAN+rVV10": {"on_each_member's_sign": {"agree": 4, "disagree": 0}, "on_each_pair's_order": {"agree": 3, "disagree": 0, "too_close_to_tell": 3}, "mean_difference": -0.0497, "mean_absolute_difference_as_percent_of_the_mean_size": 41.8, "mean_absolute_difference_in_changes_between_members_as_percent_of_their_mean_size": null}, "LDA against r²SCAN+rVV10": {"on_each_member's_sign": {"agree": 4, "disagree": 0}, "on_each_pair's_order": {"agree": 3, "disagree": 0, "too_close_to_tell": 3}, "mean_difference": -0.337, "mean_absolute_difference_as_percent_of_the_mean_size": 282.8, "mean_absolute_difference_in_changes_between_members_as_percent_of_their_mean_size": null}, "one-shot HSE06 against r²SCAN+rVV10": {"on_each_member's_sign": {"agree": 3, "disagree": 0, "too_close_to_tell": 1}, "on_each_pair's_order": {"agree": 3, "disagree": 0, "too_close_to_tell": 3}, "mean_difference": 0.078, "mean_absolute_difference_as_percent_of_the_mean_size": 65.5, "mean_absolute_difference_in_changes_between_members_as_percent_of_their_mean_size": null}, "HSE06 against r²SCAN+rVV10": {"on_each_member's_sign": {"agree": 4, "disagree": 0}, "on_each_pair's_order": {"agree": 3, "disagree": 0, "too_close_to_tell": 3}, "mean_difference": 0.0735, "mean_absolute_difference_as_percent_of_the_mean_size": 61.8, "mean_absolute_difference_in_changes_between_members_as_percent_of_their_mean_size": null}}}, {"quantity": "the film's energy over the compound's usual crystal, against free H2O at 0 K, in meV per cation", "methods_and_checks": ["Single points, in VASP unless another code is named, on r²SCAN+rVV10 structures that the learned potential PET-MAD searched, at 0 K with static nuclei. One-shot HSE06 is HSE06's energy and levels on r²SCAN+rVV10's orbitals, without self-consistency. r²SCAN+rVV10's adsorption energies of water, with no vibrations, against 10 heats measured on oxides' powders: 39% off on average (our mark is 25%), and 10 are too large in size; the changes between them are 59% off (mark 50%), and 26 of 33 go the right way. This missed our marks. r²SCAN+rVV10's adsorption energies of water and ammonia, with no vibrations, against 6 from thermal desorption off single faces of TiO2 and MgO: 24% off on average (our mark is 25%), and 5 are too large in size; the changes between them are 40% off (mark 50%), and 6 of 6 go the right way. This met our marks. r²SCAN+rVV10's surface energies with water, against 7 measured on powders: 62% off on average (our mark is 25%), and 0 are too large in size; the changes between them are 92% off (mark 50%), and 13 of 17 go the right way. This missed our marks. A search with twice the effort, from another seed, found a lower form, by over 0.02 J/m², in 3 of 34 films with an ending or moved ions that keep their phase. The largest gain was 0.09 J/m², or 8% of their mean surface energy. The records give the forms so found, but a film with no such start may have missed as much."], "members": [{"member": "2 layers", "note": "A film that we count as having left this phase is 0.11 J/m² lower in r²SCAN+rVV10. Any faces with which it leaves its phase are passed over, so its faces needn't be those that it has at other thicknesses. The bare film that its change counts from is only metastable, 0.40 J/m² over one that has left the phase, in r²SCAN+rVV10. It's so thin that its middle lacks one of the crystal's sorts of anion, so our marks don't show whether it keeps the crystal's polarisation, and no shift is given.", "r²SCAN+rVV10": -44.0, "r²SCAN": -55.2, "PBEsol": -64.2, "LDA": -307.4, "one-shot HSE06": 45.8, "HSE06": 42.5}, {"member": "4 layers", "note": "A film that we count as having left this phase is 0.01 J/m² lower in r²SCAN+rVV10. It lies on another cut of the crystal than the one that breaks the fewest bonds, on which it ended higher or left its phase. Like films may lie on either cut, and a difference between them can be mainly due to that. The bare film that its change counts from lies on another cut of the crystal, so that change includes rearranging the film from one cut to the other. The bare film that its change counts from is only metastable, 0.32 J/m² over one that has left the phase, in r²SCAN+rVV10.", "r²SCAN+rVV10": -20.3, "r²SCAN": -21.4, "PBEsol": -26.7, "LDA": -170.8, "one-shot HSE06": 45.4, "HSE06": 43.6}, {"member": "6 layers", "note": "The bare film that its change counts from is only metastable, 0.37 J/m² over one that has left the phase, in r²SCAN+rVV10.", "r²SCAN+rVV10": 0.0, "r²SCAN": 4.8, "PBEsol": 3.7, "LDA": -86.4, "one-shot HSE06": 47.9, "HSE06": 47.1}, {"member": "8 layers", "note": "The bare film that its change counts from is only metastable, 0.12 J/m² over one that has left the phase, in r²SCAN+rVV10.", "r²SCAN+rVV10": 8.5, "r²SCAN": 15.7, "PBEsol": 16.0, "LDA": -54.0, "one-shot HSE06": 51.6, "HSE06": 51.0}], "agreement": {"margin": 3.0, "all methods": {"on_each_member's_sign": {"agree": 0, "disagree": 4}, "on_each_pair's_order": {"agree": 3, "disagree": 0, "too_close_to_tell": 3}}, "r²SCAN against r²SCAN+rVV10": {"on_each_member's_sign": {"agree": 3, "disagree": 0, "too_close_to_tell": 1}, "on_each_pair's_order": {"agree": 6, "disagree": 0}, "mean_difference": -0.075, "mean_absolute_difference_as_percent_of_the_mean_size": 33.4, "mean_absolute_difference_in_changes_between_members_as_percent_of_their_mean_size": 34.4}, "PBEsol against r²SCAN+rVV10": {"on_each_member's_sign": {"agree": 3, "disagree": 0, "too_close_to_tell": 1}, "on_each_pair's_order": {"agree": 6, "disagree": 0}, "mean_difference": -3.85, "mean_absolute_difference_as_percent_of_the_mean_size": 51.9, "mean_absolute_difference_in_changes_between_members_as_percent_of_their_mean_size": 52.4}, "LDA against r²SCAN+rVV10": {"on_each_member's_sign": {"agree": 2, "disagree": 1, "too_close_to_tell": 1}, "on_each_pair's_order": {"agree": 6, "disagree": 0}, "mean_difference": -141.0, "mean_absolute_difference_as_percent_of_the_mean_size": 773.1, "mean_absolute_difference_in_changes_between_members_as_percent_of_their_mean_size": 375.0}, "one-shot HSE06 against r²SCAN+rVV10": {"on_each_member's_sign": {"agree": 1, "disagree": 2, "too_close_to_tell": 1}, "on_each_pair's_order": {"agree": 3, "disagree": 0, "too_close_to_tell": 3}, "mean_difference": 61.6, "mean_absolute_difference_as_percent_of_the_mean_size": 338.6, "mean_absolute_difference_in_changes_between_members_as_percent_of_their_mean_size": 88.8}, "HSE06 against r²SCAN+rVV10": {"on_each_member's_sign": {"agree": 1, "disagree": 2, "too_close_to_tell": 1}, "on_each_pair's_order": {"agree": 5, "disagree": 0, "too_close_to_tell": 1}, "mean_difference": 60.0, "mean_absolute_difference_as_percent_of_the_mean_size": 329.7, "mean_absolute_difference_in_changes_between_members_as_percent_of_their_mean_size": 83.7}}}, {"quantity": "the film's gap, in eV", "methods_and_checks": ["Single points, in VASP unless another code is named, on r²SCAN+rVV10 structures that the learned potential PET-MAD searched, at 0 K with static nuclei. One-shot HSE06 is HSE06's energy and levels on r²SCAN+rVV10's orbitals, without self-consistency. The crystals' ionisation energies in HSE06, one-shot or self-consistent, against 9 from photoemission on oxides and GaN: 7% off on average (our mark is 10%), and 3 are too large in size; the changes between them are 71% off (mark 50%), and 24 of 27 go the right way. This missed our marks. A search with twice the effort, from another seed, found a lower form, by over 0.02 J/m², in 3 of 34 films with an ending or moved ions that keep their phase. The largest gain was 0.09 J/m², or 8% of their mean surface energy. The records give the forms so found, but a film with no such start may have missed as much. With hydrogen on the faces, the levels depend on which of several nearly tied arrangements is lowest. In 33 of our first 94 watered films with several forms, those within 0.1 eV of each other differed by over 0.5 eV in the vacuum's step, and by up to 1.9 eV, or 30% of an ionisation energy. One-shot gaps are wider than self-consistent ones by 10% in TiO2, 32% in CeO2, and within 5% of them in our other compounds that had both."], "members": [{"member": "2 layers", "note": "A film that we count as having left this phase is 0.11 J/m² lower in r²SCAN+rVV10. Any faces with which it leaves its phase are passed over, so its faces needn't be those that it has at other thicknesses. The bare film that its change counts from is only metastable, 0.40 J/m² over one that has left the phase, in r²SCAN+rVV10. It's so thin that its middle lacks one of the crystal's sorts of anion, so our marks don't show whether it keeps the crystal's polarisation, and no shift is given.", "r²SCAN+rVV10": 5.1, "one-shot HSE06": 6.44, "HSE06": 6.32}, {"member": "4 layers", "note": "A film that we count as having left this phase is 0.01 J/m² lower in r²SCAN+rVV10. It lies on another cut of the crystal than the one that breaks the fewest bonds, on which it ended higher or left its phase. Like films may lie on either cut, and a difference between them can be mainly due to that. The bare film that its change counts from lies on another cut of the crystal, so that change includes rearranging the film from one cut to the other. The bare film that its change counts from is only metastable, 0.32 J/m² over one that has left the phase, in r²SCAN+rVV10.", "r²SCAN+rVV10": 4.44, "one-shot HSE06": 5.68, "HSE06": 5.59}, {"member": "6 layers", "note": "The bare film that its change counts from is only metastable, 0.37 J/m² over one that has left the phase, in r²SCAN+rVV10.", "r²SCAN+rVV10": 4.5, "one-shot HSE06": 5.74, "HSE06": 5.64}, {"member": "8 layers", "note": "The bare film that its change counts from is only metastable, 0.12 J/m² over one that has left the phase, in r²SCAN+rVV10.", "r²SCAN+rVV10": 4.44, "one-shot HSE06": 5.68, "HSE06": 5.57}], "agreement": {"margin": 0.05, "all methods": {"on_each_member's_sign": {"agree": 4, "disagree": 0}, "on_each_pair's_order": {"agree": 4, "disagree": 0, "too_close_to_tell": 2}}, "one-shot HSE06 against r²SCAN+rVV10": {"on_each_member's_sign": {"agree": 4, "disagree": 0}, "on_each_pair's_order": {"agree": 5, "disagree": 0, "too_close_to_tell": 1}, "mean_difference": 1.26, "mean_absolute_difference_as_percent_of_the_mean_size": 27.4, "mean_absolute_difference_in_changes_between_members_as_percent_of_their_mean_size": 14.7}, "HSE06 against r²SCAN+rVV10": {"on_each_member's_sign": {"agree": 4, "disagree": 0}, "on_each_pair's_order": {"agree": 4, "disagree": 0, "too_close_to_tell": 2}, "mean_difference": 1.16, "mean_absolute_difference_as_percent_of_the_mean_size": 25.1, "mean_absolute_difference_in_changes_between_members_as_percent_of_their_mean_size": 13.7}}}, {"quantity": "the crystal's ionisation energy through the film's faces, as their mean, in eV", "methods_and_checks": ["Single points, in VASP unless another code is named, on r²SCAN+rVV10 structures that the learned potential PET-MAD searched, at 0 K with static nuclei. One-shot HSE06 is HSE06's energy and levels on r²SCAN+rVV10's orbitals, without self-consistency. The crystals' ionisation energies in HSE06, one-shot or self-consistent, against 9 from photoemission on oxides and GaN: 7% off on average (our mark is 10%), and 3 are too large in size; the changes between them are 71% off (mark 50%), and 24 of 27 go the right way. This missed our marks. A search with twice the effort, from another seed, found a lower form, by over 0.02 J/m², in 3 of 34 films with an ending or moved ions that keep their phase. The largest gain was 0.09 J/m², or 8% of their mean surface energy. The records give the forms so found, but a film with no such start may have missed as much. With hydrogen on the faces, the levels depend on which of several nearly tied arrangements is lowest. In 33 of our first 94 watered films with several forms, those within 0.1 eV of each other differed by over 0.5 eV in the vacuum's step, and by up to 1.9 eV, or 30% of an ionisation energy. One-shot gaps are wider than self-consistent ones by 10% in TiO2, 32% in CeO2, and within 5% of them in our other compounds that had both."], "members": [{"member": "2 layers", "note": "A film that we count as having left this phase is 0.11 J/m² lower in r²SCAN+rVV10. Any faces with which it leaves its phase are passed over, so its faces needn't be those that it has at other thicknesses. The bare film that its change counts from is only metastable, 0.40 J/m² over one that has left the phase, in r²SCAN+rVV10. It's so thin that its middle lacks one of the crystal's sorts of anion, so our marks don't show whether it keeps the crystal's polarisation, and no shift is given.", "r²SCAN+rVV10": 7.01, "one-shot HSE06": 7.76, "HSE06": 7.81}, {"member": "4 layers", "note": "A film that we count as having left this phase is 0.01 J/m² lower in r²SCAN+rVV10. It lies on another cut of the crystal than the one that breaks the fewest bonds, on which it ended higher or left its phase. Like films may lie on either cut, and a difference between them can be mainly due to that. The bare film that its change counts from lies on another cut of the crystal, so that change includes rearranging the film from one cut to the other. The bare film that its change counts from is only metastable, 0.32 J/m² over one that has left the phase, in r²SCAN+rVV10.", "r²SCAN+rVV10": 5.69, "one-shot HSE06": 6.44, "HSE06": 6.42}, {"member": "6 layers", "note": "The bare film that its change counts from is only metastable, 0.37 J/m² over one that has left the phase, in r²SCAN+rVV10.", "r²SCAN+rVV10": 7.2, "one-shot HSE06": 7.95, "HSE06": 8.0}, {"member": "8 layers", "note": "The bare film that its change counts from is only metastable, 0.12 J/m² over one that has left the phase, in r²SCAN+rVV10.", "r²SCAN+rVV10": 7.19, "one-shot HSE06": 7.94, "HSE06": 7.98}], "agreement": {"margin": 0.05, "all methods": {"on_each_member's_sign": {"agree": 4, "disagree": 0}, "on_each_pair's_order": {"agree": 5, "disagree": 0, "too_close_to_tell": 1}}, "one-shot HSE06 against r²SCAN+rVV10": {"on_each_member's_sign": {"agree": 4, "disagree": 0}, "on_each_pair's_order": {"agree": 5, "disagree": 0, "too_close_to_tell": 1}, "mean_difference": 0.75, "mean_absolute_difference_as_percent_of_the_mean_size": 11.1, "mean_absolute_difference_in_changes_between_members_as_percent_of_their_mean_size": 0.0}, "HSE06 against r²SCAN+rVV10": {"on_each_member's_sign": {"agree": 4, "disagree": 0}, "on_each_pair's_order": {"agree": 5, "disagree": 0, "too_close_to_tell": 1}, "mean_difference": 0.78, "mean_absolute_difference_as_percent_of_the_mean_size": 11.5, "mean_absolute_difference_in_changes_between_members_as_percent_of_their_mean_size": 4.7}}}, {"quantity": "the energy of the change from the bare film, against free H2O at 0 K, in eV for each (H2O taken up)", "methods_and_checks": ["Single points, in VASP unless another code is named, on r²SCAN+rVV10 structures that the learned potential PET-MAD searched, at 0 K with static nuclei. One-shot HSE06 is HSE06's energy and levels on r²SCAN+rVV10's orbitals, without self-consistency. r²SCAN+rVV10's adsorption energies of water, with no vibrations, against 10 heats measured on oxides' powders: 39% off on average (our mark is 25%), and 10 are too large in size; the changes between them are 59% off (mark 50%), and 26 of 33 go the right way. This missed our marks. r²SCAN+rVV10's adsorption energies of water and ammonia, with no vibrations, against 6 from thermal desorption off single faces of TiO2 and MgO: 24% off on average (our mark is 25%), and 5 are too large in size; the changes between them are 40% off (mark 50%), and 6 of 6 go the right way. This met our marks. r²SCAN+rVV10's surface energies with water, against 7 measured on powders: 62% off on average (our mark is 25%), and 0 are too large in size; the changes between them are 92% off (mark 50%), and 13 of 17 go the right way. This missed our marks. A search with twice the effort, from another seed, found a lower form, by over 0.02 J/m², in 3 of 34 films with an ending or moved ions that keep their phase. The largest gain was 0.09 J/m², or 8% of their mean surface energy. The records give the forms so found, but a film with no such start may have missed as much."], "members": [{"member": "2 layers", "note": "A film that we count as having left this phase is 0.11 J/m² lower in r²SCAN+rVV10. Any faces with which it leaves its phase are passed over, so its faces needn't be those that it has at other thicknesses. The bare film that its change counts from is only metastable, 0.40 J/m² over one that has left the phase, in r²SCAN+rVV10. It's so thin that its middle lacks one of the crystal's sorts of anion, so our marks don't show whether it keeps the crystal's polarisation, and no shift is given.", "r²SCAN+rVV10": -1.714, "r²SCAN": -1.557, "PBEsol": -1.438, "LDA": -1.853, "one-shot HSE06": -1.359, "HSE06": -1.36}, {"member": "4 layers", "note": "A film that we count as having left this phase is 0.01 J/m² lower in r²SCAN+rVV10. It lies on another cut of the crystal than the one that breaks the fewest bonds, on which it ended higher or left its phase. Like films may lie on either cut, and a difference between them can be mainly due to that. The bare film that its change counts from lies on another cut of the crystal, so that change includes rearranging the film from one cut to the other. The bare film that its change counts from is only metastable, 0.32 J/m² over one that has left the phase, in r²SCAN+rVV10.", "r²SCAN+rVV10": -1.845, "r²SCAN": -1.686, "PBEsol": -1.573, "LDA": -2.02, "one-shot HSE06": -1.48, "HSE06": -1.482}, {"member": "6 layers", "note": "The bare film that its change counts from is only metastable, 0.37 J/m² over one that has left the phase, in r²SCAN+rVV10.", "r²SCAN+rVV10": -1.856, "r²SCAN": -1.694, "PBEsol": -1.576, "LDA": -1.994, "one-shot HSE06": -1.506, "HSE06": -1.507}, {"member": "8 layers", "note": "The bare film that its change counts from is only metastable, 0.12 J/m² over one that has left the phase, in r²SCAN+rVV10.", "r²SCAN+rVV10": -1.856, "r²SCAN": -1.695, "PBEsol": -1.575, "LDA": -1.99, "one-shot HSE06": -1.507, "HSE06": -1.508}], "agreement": {"margin": 0.03, "all methods": {"on_each_member's_sign": {"agree": 4, "disagree": 0}, "on_each_pair's_order": {"agree": 3, "disagree": 0, "too_close_to_tell": 3}}, "r²SCAN against r²SCAN+rVV10": {"on_each_member's_sign": {"agree": 4, "disagree": 0}, "on_each_pair's_order": {"agree": 3, "disagree": 0, "too_close_to_tell": 3}, "mean_difference": 0.16, "mean_absolute_difference_as_percent_of_the_mean_size": 8.8, "mean_absolute_difference_in_changes_between_members_as_percent_of_their_mean_size": 3.9}, "PBEsol against r²SCAN+rVV10": {"on_each_member's_sign": {"agree": 4, "disagree": 0}, "on_each_pair's_order": {"agree": 3, "disagree": 0, "too_close_to_tell": 3}, "mean_difference": 0.277, "mean_absolute_difference_as_percent_of_the_mean_size": 15.3, "mean_absolute_difference_in_changes_between_members_as_percent_of_their_mean_size": 7.1}, "LDA against r²SCAN+rVV10": {"on_each_member's_sign": {"agree": 4, "disagree": 0}, "on_each_pair's_order": {"agree": 3, "disagree": 0, "too_close_to_tell": 3}, "mean_difference": -0.146, "mean_absolute_difference_as_percent_of_the_mean_size": 8.1, "mean_absolute_difference_in_changes_between_members_as_percent_of_their_mean_size": 28.4}, "one-shot HSE06 against r²SCAN+rVV10": {"on_each_member's_sign": {"agree": 4, "disagree": 0}, "on_each_pair's_order": {"agree": 3, "disagree": 0, "too_close_to_tell": 3}, "mean_difference": 0.355, "mean_absolute_difference_as_percent_of_the_mean_size": 19.5, "mean_absolute_difference_in_changes_between_members_as_percent_of_their_mean_size": 12.1}, "HSE06 against r²SCAN+rVV10": {"on_each_member's_sign": {"agree": 4, "disagree": 0}, "on_each_pair's_order": {"agree": 3, "disagree": 0, "too_close_to_tell": 3}, "mean_difference": 0.354, "mean_absolute_difference_as_percent_of_the_mean_size": 19.4, "mean_absolute_difference_in_changes_between_members_as_percent_of_their_mean_size": 11.4}}}, {"quantity": "the mean surface stress, in N/m", "methods_and_checks": ["Single points, in VASP unless another code is named, on r²SCAN+rVV10 structures that the learned potential PET-MAD searched, at 0 K with static nuclei. One-shot HSE06 is HSE06's energy and levels on r²SCAN+rVV10's orbitals, without self-consistency. It hasn't been checked against measurements. A search with twice the effort, from another seed, found a lower form, by over 0.02 J/m², in 3 of 34 films with an ending or moved ions that keep their phase. The largest gain was 0.09 J/m², or 8% of their mean surface energy. The records give the forms so found, but a film with no such start may have missed as much."], "members": [{"member": "2 layers", "note": "A film that we count as having left this phase is 0.11 J/m² lower in r²SCAN+rVV10. Any faces with which it leaves its phase are passed over, so its faces needn't be those that it has at other thicknesses. The bare film that its change counts from is only metastable, 0.40 J/m² over one that has left the phase, in r²SCAN+rVV10. It's so thin that its middle lacks one of the crystal's sorts of anion, so our marks don't show whether it keeps the crystal's polarisation, and no shift is given.", "r²SCAN+rVV10": -1.17}, {"member": "4 layers", "note": "A film that we count as having left this phase is 0.01 J/m² lower in r²SCAN+rVV10. It lies on another cut of the crystal than the one that breaks the fewest bonds, on which it ended higher or left its phase. Like films may lie on either cut, and a difference between them can be mainly due to that. The bare film that its change counts from lies on another cut of the crystal, so that change includes rearranging the film from one cut to the other. The bare film that its change counts from is only metastable, 0.32 J/m² over one that has left the phase, in r²SCAN+rVV10.", "r²SCAN+rVV10": -0.93}, {"member": "6 layers", "note": "The bare film that its change counts from is only metastable, 0.37 J/m² over one that has left the phase, in r²SCAN+rVV10.", "r²SCAN+rVV10": -1.17}, {"member": "8 layers", "note": "The bare film that its change counts from is only metastable, 0.12 J/m² over one that has left the phase, in r²SCAN+rVV10.", "r²SCAN+rVV10": -1.07}]}, {"quantity": "the polar shift in the film's middle, as a percentage of the crystal's", "methods_and_checks": ["Single points, in VASP unless another code is named, on r²SCAN+rVV10 structures that the learned potential PET-MAD searched, at 0 K with static nuclei. One-shot HSE06 is HSE06's energy and levels on r²SCAN+rVV10's orbitals, without self-consistency. It hasn't been checked against measurements. A search with twice the effort, from another seed, found a lower form, by over 0.02 J/m², in 3 of 34 films with an ending or moved ions that keep their phase. The largest gain was 0.09 J/m², or 8% of their mean surface energy. The records give the forms so found, but a film with no such start may have missed as much. With hydrogen on the faces, the levels depend on which of several nearly tied arrangements is lowest. In 33 of our first 94 watered films with several forms, those within 0.1 eV of each other differed by over 0.5 eV in the vacuum's step, and by up to 1.9 eV, or 30% of an ionisation energy."], "members": [{"member": "2 layers", "note": "A film that we count as having left this phase is 0.11 J/m² lower in r²SCAN+rVV10. Any faces with which it leaves its phase are passed over, so its faces needn't be those that it has at other thicknesses. The bare film that its change counts from is only metastable, 0.40 J/m² over one that has left the phase, in r²SCAN+rVV10. It's so thin that its middle lacks one of the crystal's sorts of anion, so our marks don't show whether it keeps the crystal's polarisation, and no shift is given."}, {"member": "4 layers", "note": "A film that we count as having left this phase is 0.01 J/m² lower in r²SCAN+rVV10. It lies on another cut of the crystal than the one that breaks the fewest bonds, on which it ended higher or left its phase. Like films may lie on either cut, and a difference between them can be mainly due to that. The bare film that its change counts from lies on another cut of the crystal, so that change includes rearranging the film from one cut to the other. The bare film that its change counts from is only metastable, 0.32 J/m² over one that has left the phase, in r²SCAN+rVV10.", "r²SCAN+rVV10": 81.0}, {"member": "6 layers", "note": "The bare film that its change counts from is only metastable, 0.37 J/m² over one that has left the phase, in r²SCAN+rVV10.", "r²SCAN+rVV10": 106.0}, {"member": "8 layers", "note": "The bare film that its change counts from is only metastable, 0.12 J/m² over one that has left the phase, in r²SCAN+rVV10.", "r²SCAN+rVV10": 103.0}]}]}